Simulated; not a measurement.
{"formula": "Zr2Al", "space_group": "P6_3/mmc", "property": "dilute substitutional solute", "of": {"solute": "Sn"}, "method": {"name": "r²SCAN supercell, relaxed in a fixed cell and corrected for its strain", "program": "dft", "known_error": "In pure non-magnetic metals, plain r²SCAN missed 22 measured heats of solution by 0.13 eV on average and up to 0.5, 32 changes of volume by 0.6 Å³ and up to 3.8, with transition metals' the worst, and 18 bindings with a vacancy by 0.07 eV and up to 0.2, and all three heats at saturation were 0.3 to 0.7 eV too high; no compound was checked."}, "notes": ["One atom of Sn took the place of one of Al or Zr in a supercell of 48 atoms that repeats every 9.8 Å, and the atoms were relaxed in the fixed cell. Each of three unlike sites was calculated.", "An element's sites are numbered in the order in which the structure lists them."], "caution": "The crystal's structure or ground state is in some doubt; see the notes after the results.", "values": {"replaces": "Al", "heat_of_solution_from_its_element_eV": -1.6, "chemical_potential_of_the_replaced_atom_for_that_heat_from_its_element_eV": -1.16, "heat_of_solution_at_saturation_eV": 0.13, "change_of_volume_Å3_per_solute_atom": 4.9, "strongest_binding_with_a_neighbouring_vacancy_that_is_not_rare_at_that_chemical_potential_eV": 0.08, "that_vacancy_is_of": "Zr"}, "structure": {"cell": {"a": 4.899, "c": 5.937}, "sites": [["Zr", "2a", 0, 0, 0], ["Zr", "2c", "1/3", "2/3", 0.25], ["Al", "2d", "1/3", "2/3", 0.75]], "relaxed_in": "r²SCAN", "starting_structure": "a calculated one from the Materials Project"}, "ground_state": {"method": "r²SCAN", "program": "dft", "energy_above_hull_meV_per_atom": 11, "magnetic_order": "none"}, "notes_on_the_results": {"notes": ["Its heat of solution on Al is −1.60 eV, counted from grey Sn (space group Fd-3m), so dissolving it gives off heat. That is for the growth of the host that favours the solute most, with a chemical potential, counted from the element at 0 K, of −1.16 eV for Al, in equilibrium with solid Zr₄Al₃ from the Materials Project and solid Zr₃Al from the Materials Project. The heat would be −0.45 eV on Zr1 and 0.87 eV on Zr2, in the growth that favours each. At saturation the heat on Al is 0.13 eV, with chemical potentials, counted from the elements at 0 K, of −1.73 eV for Sn and −1.16 eV for Al, in equilibrium with solid Zr₄Al₃ from the Materials Project, solid Zr₃Al from the Materials Project and solid Zr₅AlSn₂ (structure by analogy). That heat depends on how stable solid Zr₅AlSn₂ really is, for which only a predicted structure was used. The higher the heat at saturation, the less dissolves. r²SCAN puts grey tin about 0.1 eV too low beside the metal, which raises a heat that is counted from it.", "With the Sn on Al, relaxing moves the nearest atoms: 11 Zr by 0.04 Å outwards on average. The Sn stays on the site, and as nearest neighbours has 11 Zr at 2.89 to 3.22 Å. By the cell's stress and the host's bulk modulus, each atom of Sn would swell the crystal by 4.9 Å³, or 24% of a mean atom's volume. This state has no moments, and no run started with one on the solute.", "On Zr1 the Sn would change the volume by −1.8 Å³, and has 8 Zr at 3.00 to 3.12 Å and 6 Al at 3.29 Å. On Zr2 it would change the volume by +1.0 Å³, and has 5 Al at 2.85 to 3.03 Å and 6 Zr at 3.13 Å.", "Its binding energy with a vacancy of Zr1 at 3.19 Å is 0.08 eV, so they attract. There the Sn, which is on Al, moves 0.02 Å away from the empty site. With other neighbours it is 0.34 eV for Zr2 at 2.83 Å, 0.24 eV for Zr2 at 2.97 Å and −0.06 eV for Al at 4.10 Å. Each is counted from the solute and the vacancy in cells of their own, with every cell corrected for its strain. A lone vacancy takes 2.03 eV on Al, 2.16 eV on Zr1 and 2.68 eV on Zr2, in the growth for which the heat of solution is given. A kind that takes over 0.3 eV more than the cheapest is rare, and its binding doesn't count.", "No site between the atoms was calculated. Each cell was relaxed again after the Sn, or a lone vacancy's neighbour, had been pushed 0.3 Å off its place, so that no symmetry could hold it. That gained no more than 0.02 eV. A lower form may still have been missed. Zero-point motion and the entropy of vibrations are left out.", "The remaining notes are on the crystal's structure and ground state.", "Learned potentials relaxed some other structures of this formula and put them higher, and DFT didn't calculate them, so one may still be lower."]}, "run_times": {"this_property": ["Choice of a supercell: 2 s on 16 vCPUs (Intel Xeon).", "r²SCAN single point, 3 runs (6 atoms, 1,440 k-points): 17 to 18 s each on 4 vCPUs, summing to 52 s.", "r²SCAN single point, 20 runs: from 27 s to 4.3 min (both of those: 47 atoms, 180 k-points) on 16 vCPUs, summing to 29 min.", "r²SCAN relaxation in a fixed cell, 30 runs (3×3×3 k-mesh): from 13 s (48 atoms, 5 steps) to 87 s (47 atoms, 5 steps) on 16 vCPUs, summing to 22 min.", "Together these used 14 vCPU-hours.", "Its runs, timed or not, include those on the perfect crystal, but not any shared ones behind its elements' energies and its competing phases."]}}